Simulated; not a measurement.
{"material": "CuAu(101) on La₂O₃(0001) (A-type sesquioxide structure)", "family": "metal films on oxides and halides", "design": {"metal": "CuAu(101)", "substrate": "La2O3(0001)"}, "interface": "CuAu(101) on La₂O₃(0001) (A-type sesquioxide structure)", "metal_structure": "L1₀", "model": "A clean film on a clean face, at 0 K. It is strained to a common cell with at least six of its atoms to a layer, and never to a smaller one or a multiple of that, even where the two lattices match, so it usually meets the face at many different sites. The work of adhesion is the work to part them, or twice the metal's surface energy if that is less. The contact angle follows from it by the Young–Dupré equation.", "method": "r²SCAN+rVV10 with PAW at 450 eV, in the DFT code. The learned potential PET-MAD searched for the face's reconstruction and the film's placing, and DFT relaxed the lowest that it found, with the ceramic's lower half held and the film's outer layers rigid. There is no dipole correction. Each material's crystal and surface energy, and an insulator's band edges, were calculated once beforehand, and aren't among this design's timed runs.", "check_against_measurements": {"summary": "The work of adhesion was compared with published wetting, mostly read at second hand (Harding 1970, Ogino 1973, Li 1992, Gladkikh 2015, and others). Nearly all is of liquid drops, whose works were divided by 0.78, the median ratio of the liquids' measured tensions to the calculated surface energies. On 46 pairs, changes were 0.73 J/m² off, against 0.84 for predicting none, but changes of substrate alone were no better than predicting none, and Fe, Co and Ni on silica came out about 1 J/m² too low. So the least change is supported only for a change of metal. A single contact angle, fitted to all pairs, does better, at 0.60. Pairs that reacted in the laboratory were left out, though some are allowed here, such as Ti on MgO. The angle was not scored, and the height and the barrier are unchecked. Three pairs that were found later, on Y₂O₃ and BaTiO₃, were missed by 0.4 to 0.6 J/m², and leave those figures nearly as they are. Only 16 of the listed crystals were compared, so the rest are unchecked, as are films of Sb, Bi and compounds.", "properties": {"work of adhesion": {"bar": "missed, with an error in a change of 0.73 J/m² where at most 0.45 was allowed, and 73% of signs right where 80% were needed", "least_change_taken_as_resolved": "0.8 J/m²"}}, "failed": {"a work of adhesion's change between two substrates": "an error in a change of 0.68 J/m², against a bar of 0.45 and 0.60 for predicting no change"}}, "known_limit": "The work to part is the strained film's, while the metal's surface energy is the unstrained one. The contact angle, the cap on the work of adhesion and any interface energy therefore mix the two, and may be biased where the strain changes the film's area by over 5%, as it does in this cell. The size of that bias wasn't calculated.", "warnings": ["The film is perfectly ordered, and none of its elements is let gather at a face. Its contact angle is only formal."], "caution": "Some of these results are doubtful; see the notes after them.", "work_of_adhesion_J_per_m2": 0.94, "work_to_part_J_per_m2": 0.94, "work_to_part_before_sides_relax_J_per_m2": 1.42, "work_to_part_by_PET_MAD_J_per_m2": 0.5, "given_back_as_sides_relax_J_per_m2": {"film": 0.22, "ceramic": 0.27}, "contact_angle_degrees": 110, "metal_surface_energy_J_per_m2": 1.41, "ceramic_surface_energy_mean_of_both_faces_J_per_m2": 0.98, "first_layer_above_highest_ceramic_atom_angstrom": 2.34, "first_layer_to_nearest_ceramic_atom": {"Au–O": {"least_angstrom": 2.95, "mean_angstrom": 3.3, "film_atoms": 8, "film_atoms_near_the_least": 5, "near_means_within_angstrom": 0.35}, "Au–La": {"least_angstrom": 3.45, "mean_angstrom": 3.59, "film_atoms": 8, "film_atoms_near_the_least": 7, "near_means_within_angstrom": 0.35}, "Cu–O": {"least_angstrom": 1.94, "mean_angstrom": 2.72, "film_atoms": 8, "film_atoms_near_the_least": 4, "near_means_within_angstrom": 0.35}, "Cu–La": {"least_angstrom": 3.15, "mean_angstrom": 3.42, "film_atoms": 8, "film_atoms_near_the_least": 6, "near_means_within_angstrom": 0.35}}, "in_the_top_angstrom_of_a_cell_of_the_bare_face": "1 O and 1 La", "area_angstrom2": 93.6, "film_principal_strains": [-0.0264, -0.0693], "angle_as_laid_between_film_shortest_in_plane_bond_and_face_shortest_repeat_degrees": 4.7, "k_mesh": [4, 2, 1], "electron_barrier_with_HSE06_edges_eV": 2.68, "ceramic_HSE06_gap_on_its_mesh_eV": 5.29, "barrier_range_over_the_middle_atoms_eV": 0.47, "barrier_definition": "The bulk's HSE06 conduction edge, lined up on the electrostatic potential at the slab's middle atoms, less the slab's r²SCAN+rVV10 Fermi level. The range is the span of those atoms' line-ups. That span is between single sites of a thin, relaxed slab, and isn't the mean's error. In 173 test designs the innermost atoms alone moved the mean by at most about 0.25 eV.", "bulk_HSE06_and_r2SCAN_edges_seconds_on_16_CPUs": 53, "crystals": ["CuAu is indexed in P4/mmm, with a = 2.845 Å, c = 3.533 Å, as DFT relaxed it. It started from the Crystallography Open Database's entry 9004223, which PET-MAD relaxed first."], "structure_relaxed_by_PET_MAD": {"cell_angstrom": [[0.0, 6.805, 0.0], [-13.75, 3.402, 0.0], [0.0, 0.0, 31.011]], "elements": ["O", "O", "O", "O", "O", "O", "O", "La", "La", "La", "La", "La", "La", "La", "O", "O", "O", "O", "O", "O", "O", "La", "La", "La", "La", "La", "La", "La", "O", "O", "O", "O", "O", "O", "O", "O", "O", "O", "O", "O", "O", "O", "La", "La", "La", "La", "La", "La", "La", "O", "O", "O", "O", "O", "O", "O", "La", "La", "La", "La", "La", "La", "La", "O", "O", "O", "O", "O", "O", "O", "Cu", "Cu", "Cu", "Cu", "Cu", "Cu", "Cu", "Cu", "Au", "Au", "Au", "Au", "Au", "Au", "Au", "Au", "Cu", "Cu", "Cu", "Cu", "Cu", "Cu", "Cu", "Cu", "Au", "Au", "Au", "Au", "Au", "Au", "Au", "Au", "Cu", "Cu", "Cu", "Cu", "Cu", "Cu", "Cu", "Cu", "Au", "Au", "Au", "Au", "Au", "Au", "Au", "Au", "Cu", "Cu", "Cu", "Cu", "Cu", "Cu", "Cu", "Cu", "Au", "Au", "Au", "Au", "Au", "Au", "Au", "Au"], "positions_angstrom": [[-9.816, 5.675, 5.5], [-11.78, 9.077, 5.5], [-5.888, 5.675, 5.5], [-7.852, 2.272, 5.5], [-13.745, 5.675, 5.5], [-1.959, 5.675, 5.5], [-3.923, 2.272, 5.5], [-7.84, 4.549, 6.103], [-9.804, 7.951, 6.103], [-3.911, 4.549, 6.103], [-5.876, 7.951, 6.103], [-11.768, 4.549, 6.103], [-13.733, 7.951, 6.103], [-1.947, 1.147, 6.103], [-9.841, 3.388, 7.606], [-11.805, 6.79, 7.606], [-5.912, 3.388, 7.606], [-7.876, 6.79, 7.606], [-0.019, 6.79, 7.606], [-1.983, 3.388, 7.606], [-3.948, 6.79, 7.606], [-9.818, 5.673, 9.084], [-11.782, 9.076, 9.084], [-5.889, 5.673, 9.084], [-7.853, 2.271, 9.084], [-13.746, 5.673, 9.084], [-1.96, 5.673, 9.084], [-3.925, 2.271, 9.084], [-7.857, 4.536, 9.743], [-9.822, 7.939, 9.743], [-3.929, 4.536, 9.743], [-5.893, 7.939, 9.743], [-11.786, 4.536, 9.743], [-0.0, 4.536, 9.743], [-1.964, 1.134, 9.743], [-9.718, 5.677, 11.475], [-11.781, 9.046, 11.506], [-5.977, 5.643, 11.484], [-7.839, 2.259, 11.522], [-0.038, 2.375, 11.607], [-1.954, 5.731, 11.604], [-3.947, 2.19, 11.616], [-7.881, 4.492, 12.198], [-9.834, 7.926, 12.192], [-3.98, 4.549, 12.21], [-5.936, 7.861, 12.202], [-11.735, 4.582, 12.183], [-13.726, 8.039, 12.274], [-1.909, 1.169, 12.253], [-9.854, 3.354, 13.702], [-11.466, 6.71, 13.657], [-5.953, 3.302, 13.843], [-7.867, 6.855, 13.878], [0.381, 0.207, 13.587], [-2.416, 3.646, 13.782], [-4.377, 6.495, 13.844], [-9.902, 5.753, 15.302], [-11.812, 9.198, 15.139], [-5.936, 5.612, 15.413], [-7.862, 2.206, 15.289], [-0.001, 2.181, 15.222], [-2.102, 5.49, 15.335], [-3.993, 2.204, 15.074], [-7.993, 4.459, 15.959], [-9.905, 8.033, 15.988], [-4.008, 4.335, 16.104], [-5.892, 7.912, 16.065], [-11.814, 4.606, 15.851], [-0.022, 4.496, 14.952], [-1.999, 0.979, 14.823], [-8.522, 10.982, 17.843], [-19.126, 11.634, 17.92], [-13.793, 11.206, 18.706], [-10.343, 8.52, 17.847], [-6.927, 6.263, 18.729], [-17.296, 13.919, 17.913], [-15.455, 9.157, 18.717], [-12.117, 13.227, 18.641], [-11.071, 10.875, 18.611], [-7.886, 8.608, 18.752], [-16.342, 11.457, 18.085], [-12.882, 8.837, 18.409], [-9.501, 6.315, 18.814], [-6.098, 10.677, 18.672], [-18.059, 9.425, 18.791], [-14.675, 13.578, 18.237], [-10.332, 12.01, 21.034], [-6.771, 9.466, 21.032], [-15.474, 12.434, 20.789], [-12.031, 9.901, 20.908], [-8.528, 7.36, 21.051], [-18.875, 14.898, 21.036], [-17.117, 10.415, 21.046], [-13.764, 7.76, 20.768], [-9.431, 9.686, 20.867], [-5.911, 7.127, 21.003], [-14.581, 10.096, 21.026], [-11.148, 7.58, 20.901], [-7.716, 11.79, 20.942], [-17.987, 12.623, 20.142], [-16.34, 7.949, 20.924], [-12.892, 12.251, 21.001], [-8.371, 10.597, 23.295], [-18.684, 11.448, 23.295], [-13.527, 11.022, 23.295], [-10.09, 8.47, 23.295], [-6.652, 5.919, 23.295], [-16.965, 13.574, 23.295], [-15.246, 8.896, 23.295], [-11.808, 13.149, 23.295], [-10.949, 10.81, 23.295], [-7.512, 8.258, 23.295], [-16.105, 11.235, 23.295], [-12.668, 8.683, 23.295], [-9.23, 12.936, 23.295], [-19.543, 13.786, 23.295], [-17.824, 9.108, 23.295], [-14.387, 13.361, 23.295], [-9.723, 11.601, 25.511], [-6.286, 9.049, 25.511], [-14.88, 12.026, 25.511], [-11.442, 9.474, 25.511], [-8.004, 6.923, 25.511], [-18.317, 14.578, 25.511], [-16.598, 9.9, 25.511], [-13.161, 7.348, 25.511], [-8.864, 9.262, 25.511], [-19.177, 10.112, 25.511], [-14.02, 9.687, 25.511], [-10.583, 7.135, 25.511], [-7.145, 11.388, 25.511], [-17.458, 12.239, 25.511], [-15.739, 14.365, 25.511], [-12.302, 11.814, 25.511]]}, "structure_relaxed_by_DFT": {"cell_angstrom": [[0.0, 6.805, 0.0], [-13.75, 3.402, 0.0], [0.0, 0.0, 31.011]], "elements": ["O", "O", "O", "O", "O", "O", "O", "La", "La", "La", "La", "La", "La", "La", "O", "O", "O", "O", "O", "O", "O", "La", "La", "La", "La", "La", "La", "La", "O", "O", "O", "O", "O", "O", "O", "O", "O", "O", "O", "O", "O", "O", "La", "La", "La", "La", "La", "La", "La", "O", "O", "O", "O", "O", "O", "O", "La", "La", "La", "La", "La", "La", "La", "O", "O", "O", "O", "O", "O", "O", "Cu", "Cu", "Cu", "Cu", "Cu", "Cu", "Cu", "Cu", "Au", "Au", "Au", "Au", "Au", "Au", "Au", "Au", "Cu", "Cu", "Cu", "Cu", "Cu", "Cu", "Cu", "Cu", "Au", "Au", "Au", "Au", "Au", "Au", "Au", "Au", "Cu", "Cu", "Cu", "Cu", "Cu", "Cu", "Cu", "Cu", "Au", "Au", "Au", "Au", "Au", "Au", "Au", "Au", "Cu", "Cu", "Cu", "Cu", "Cu", "Cu", "Cu", "Cu", "Au", "Au", "Au", "Au", "Au", "Au", "Au", "Au"], "positions_angstrom": [[-9.816, 5.675, 5.5], [-11.78, 9.077, 5.5], [-5.888, 5.675, 5.5], [-7.852, 2.272, 5.5], [-13.745, 5.675, 5.5], [-1.959, 5.675, 5.5], [-3.923, 2.272, 5.5], [-7.84, 4.549, 6.103], [-9.804, 7.951, 6.103], [-3.911, 4.549, 6.103], [-5.876, 7.951, 6.103], [-11.768, 4.549, 6.103], [-13.733, 7.951, 6.103], [-1.947, 1.147, 6.103], [-9.841, 3.388, 7.606], [-11.805, 6.79, 7.606], [-5.912, 3.388, 7.606], [-7.876, 6.79, 7.606], [-0.019, 6.79, 7.606], [-1.983, 3.388, 7.606], [-3.948, 6.79, 7.606], [-9.818, 5.673, 9.084], [-11.782, 9.076, 9.084], [-5.889, 5.673, 9.084], [-7.853, 2.271, 9.084], [-13.746, 5.673, 9.084], [-1.96, 5.673, 9.084], [-3.925, 2.271, 9.084], [-7.857, 4.536, 9.743], [-9.822, 7.939, 9.743], [-3.929, 4.536, 9.743], [-5.893, 7.939, 9.743], [-11.786, 4.536, 9.743], [0.0, 4.536, 9.743], [-1.964, 1.134, 9.743], [-9.757, 5.669, 11.506], [-11.77, 9.069, 11.515], [-5.96, 5.647, 11.492], [-7.839, 2.251, 11.539], [-0.014, 2.354, 11.58], [-1.977, 5.73, 11.572], [-3.962, 2.201, 11.649], [-7.881, 4.495, 12.195], [-9.841, 7.93, 12.171], [-3.956, 4.55, 12.18], [-5.934, 7.858, 12.177], [-11.77, 4.574, 12.177], [-13.749, 8.032, 12.247], [-1.889, 1.166, 12.238], [-9.789, 3.349, 13.708], [-11.553, 6.786, 13.652], [-5.982, 3.387, 13.839], [-7.87, 6.816, 13.863], [0.234, 0.126, 13.497], [-2.247, 3.602, 13.673], [-4.285, 6.519, 13.82], [-9.892, 5.756, 15.243], [-11.811, 9.178, 15.092], [-5.924, 5.598, 15.348], [-7.879, 2.23, 15.229], [-0.016, 2.257, 15.179], [-2.083, 5.549, 15.234], [-3.984, 2.205, 14.99], [-7.997, 4.479, 15.943], [-9.911, 8.036, 15.967], [-3.966, 4.331, 16.008], [-5.884, 7.92, 15.971], [-11.825, 4.608, 15.711], [-0.018, 4.552, 15.127], [-1.987, 1.045, 14.947], [-8.509, 10.99, 17.808], [-19.153, 11.643, 17.822], [-13.795, 11.23, 18.578], [-10.357, 8.53, 17.814], [-6.935, 6.26, 18.633], [-17.252, 13.99, 17.832], [-15.478, 9.195, 18.602], [-12.107, 13.255, 18.554], [-11.087, 10.902, 18.518], [-7.88, 8.618, 18.671], [-16.366, 11.503, 18.038], [-12.885, 8.863, 18.44], [-9.503, 6.326, 18.73], [-6.076, 10.682, 18.553], [-18.08, 9.458, 18.7], [-14.682, 13.601, 18.308], [-10.349, 12.02, 20.939], [-6.781, 9.489, 20.936], [-15.518, 12.459, 20.835], [-12.033, 9.916, 20.85], [-8.544, 7.374, 20.947], [-18.903, 14.917, 20.932], [-17.138, 10.436, 20.956], [-13.783, 7.772, 20.8], [-9.441, 9.698, 20.771], [-5.926, 7.147, 20.902], [-14.594, 10.117, 20.898], [-11.159, 7.586, 20.809], [-7.732, 11.804, 20.834], [-18.004, 12.64, 20.045], [-16.369, 7.982, 20.797], [-12.908, 12.256, 20.879], [-8.331, 10.542, 23.179], [-18.644, 11.393, 23.179], [-13.488, 10.967, 23.179], [-10.05, 8.416, 23.179], [-6.612, 5.864, 23.179], [-16.925, 13.519, 23.179], [-15.206, 8.841, 23.179], [-11.769, 13.094, 23.179], [-10.909, 10.755, 23.18], [-7.472, 8.203, 23.18], [-16.066, 11.18, 23.18], [-12.628, 8.628, 23.18], [-9.19, 12.881, 23.18], [-19.503, 13.732, 23.18], [-17.784, 9.054, 23.18], [-14.347, 13.306, 23.18], [-9.684, 11.546, 25.395], [-6.246, 8.994, 25.395], [-14.84, 11.971, 25.395], [-11.402, 9.42, 25.395], [-7.965, 6.868, 25.395], [-18.278, 14.523, 25.395], [-16.559, 9.845, 25.395], [-13.121, 7.293, 25.395], [-8.824, 9.207, 25.396], [-19.137, 10.057, 25.396], [-13.981, 9.632, 25.396], [-10.543, 7.08, 25.396], [-7.105, 11.333, 25.396], [-17.418, 12.184, 25.396], [-15.699, 14.31, 25.396], [-12.262, 11.759, 25.396]]}, "notes_on_the_results": {"warnings": ["The ceramic's top, from which the height is taken, is at its highest O, and 0.23 Å above the bare face's. Of the atoms in its outer 1 Å, 4 of 7 O have risen by 0.17 to 0.23 Å, 1 of 7 La has risen by 0.18 Å, 2 of 7 O have sunk by 0.65 to 0.83 Å and 1 of 7 La has sunk by 0.18 Å. The rest have kept their heights within 0.1 Å."]}, "run_times": ["search of a film's placings with PET-MAD (134 atoms): 257 s on 16 vCPUs (AMD EPYC).", "r²SCAN+rVV10 relaxation of a slab, 5 runs (64 to 134 atoms): 52 to 1,060 s each on 16 vCPUs (AMD EPYC, Intel Xeon).", "r²SCAN+rVV10 levels of a slab (134 atoms): 168 s on 16 vCPUs (AMD EPYC)."]}